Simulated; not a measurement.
{"formula": "K6AlP3", "space_group": "P2_1/m", "property": "spin–orbit splittings at the band edges", "method": {"name": "r²SCAN with spin–orbit coupling", "program": "dft", "known_error": "In our tests on 11 semiconductors with no atom heavier than tellurium, r²SCAN's split-off energies were typically 5% under the measured ones (in Carrier and Wei, arXiv:cond-mat/0403409), while its gaps are usually too narrow, and its spin splittings have had only one test against measurement (Sakano et al., arXiv:1205.3005)."}, "notes": ["The bands, and so the gap, were made self-consistent with spin–orbit coupling, with no atom moved.", "The crystal has an inversion, which with time reversal keeps every level twofold, so no band's spins are split.", "Coordinates of k are in the reciprocal axes of the conventional cell."], "caution": "The crystal's structure or ground state is in some doubt; see the notes after the results.", "values": {"r²SCAN_gap_without_the_coupling_eV": 1.05, "r²SCAN_gap_with_the_coupling_eV": 1.05, "valence_top_at": "zone-boundary point k = (0.5, 0, 0)", "conduction_bottom_at": "Γ", "valence_spin_splitting_meV": 0, "valence_spin_splitting_coefficient_α_eV_Å": 0, "conduction_spin_splitting_meV": 0, "conduction_spin_splitting_coefficient_α_eV_Å": 0}, "structure": {"cell": {"a": 9.462, "b": 5.591, "c": 10.968, "beta": 100.67}, "sites": [["K", "2e", 0.0351, 0.25, 0.0716], ["K", "2e", 0.0555, 0.25, 0.4621], ["K", "2e", 0.3655, 0.25, 0.9811], ["K", "2e", 0.3888, 0.25, 0.3293], ["K", "2e", 0.4059, 0.25, 0.6326], ["K", "2e", 0.7586, 0.25, 0.221], ["Al", "2e", 0.8233, 0.25, 0.7209], ["P", "2e", 0.0707, 0.25, 0.7736], ["P", "2e", 0.6779, 0.25, 0.8744], ["P", "2e", 0.7126, 0.25, 0.5138]], "relaxed_in": "r²SCAN+rVV10", "starting_structure": "a guess, made by putting other elements into another crystal's structure, and relaxing or resizing it with learned potentials"}, "ground_state": {"method": "r²SCAN+rVV10", "program": "dft", "energy_above_hull_meV_per_atom": 0, "magnetic_order": "none"}, "notes_on_the_results": {"notes": ["Without the coupling, neither edge is a threefold level that lies clear of the other bands, so no split-off energy is given.", "The remaining notes are on the crystal's structure and ground state.", "At its size, the gap in r²SCAN+rVV10 is typically 20 to 40% too narrow, by our tests, and can be under half the real one."]}, "run_times": {"this_property": ["r²SCAN single point (20 atoms, 18 k-points): 13 s on 4 vCPUs (Intel Xeon).", "r²SCAN single point (20 atoms, 72 k-points): 12 s on 16 vCPUs (Intel Xeon).", "r²SCAN single point with band energies, 2 runs (20 atoms, 18 k-points): 7 s (bands at 20 k-points) and 8 s (bands at 61 k-points) on 16 vCPUs (AMD EPYC).", "r²SCAN single point with band energies (20 atoms, 18 k-points, bands at 10 k-points): 20 s on 4 vCPUs (Intel Xeon).", "r²SCAN+SOC single point with band energies (20 atoms, 18 k-points, with a search for the band edges over many further k-points): 26 s on 16 vCPUs (Intel Xeon).", "Together these used 16 vCPU-minutes."]}}